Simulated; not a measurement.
{"formula": "Cu5Zn2Ga2", "space_group": "C2/m", "property": "Bader charges", "method": {"name": "r²SCAN, with Bader's analysis of the density", "program": "our DFT code", "known_error": "In our tests on over 100 crystals, our DFT code's and VASP's mean charges of an element differed by 0.01 e in the median, and by about 0.3 e at most, in perchlorates, where our DFT code's match a calculation with all the electrons."}, "notes": ["Sites are numbered by element in the order of the structure's list, and are given only where an element's atoms differ by 0.05 e or more.", "A Bader charge is not an oxidation state: in a salt it's usually smaller, and in an alloy it also counts how the atoms share the space.", "Our own script averages the atoms' charges, and gives any maximum of the density on a bond between two like atoms of a non-metal or metalloid to those atoms.", "Electrons between the atoms, as in an electride, count as an atom's unless the density has a maximum there."], "values": {"mean_charges_e": {"Cu": -0.15, "Zn": 0.21, "Ga": 0.16}, "charges_of_unlike_sites_e": {"Cu1": -0.02, "Cu2": -0.14, "Cu3": -0.23}, "mean_basin_volumes_Å3": {"Cu": 12.7, "Zn": 13.3, "Ga": 14.3}}, "structure": {"cell": {"a": 12.191, "b": 4.077, "c": 4.977, "beta": 106.59}, "sites": [["Cu", "2a", 0, 0, 0], ["Cu", "4i", 0.2068, 0, 0.2847], ["Cu", "4i", 0.3909, 0, 0.0691], ["Zn", "4i", 0.4129, 0, 0.5999], ["Ga", "4i", 0.172, 0, 0.7562]], "relaxed_in": "r²SCAN", "starting_structure": "a calculated one from the Alexandria database"}, "ground_state": {"method": "r²SCAN", "program": "our DFT code", "energy_above_hull_meV_per_atom": 46, "magnetic_order": "none"}, "run_times": {"this_property": ["Our DFT code, r²SCAN single point with Bader charges (9 atoms, 800 k-points): 24 s on 16 vCPUs (AMD EPYC)."]}}